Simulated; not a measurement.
{"formula": "CoNb2O6", "space_group": "Pbcn", "property": "the electronic and static permittivities, Born charges and optical vibrations at Γ", "method": {"name": "the dielectric response, starting from the crystal as relaxed in r²SCAN+rVV10", "program": "our DFT code", "run_in": "r²SCAN+rVV10, with HSE06's ε∞", "as_run": ["Our DFT code calculated the vibrations at Γ and the Born charges in r²SCAN+rVV10, from the forces and the Berry phases with atoms moved, for the relaxed crystal, in its magnetic order. Perturbation theory here doesn't take that functional with spin, so the electronic permittivity is HSE06's, on the same structure. In our tests HSE06's electronic permittivity was 5% below the measured one in MnO, and 7 to 25% below PBEsol+U's in four oxides."], "by_quantity": ["birefringence: HSE06, on the structure from r²SCAN+rVV10, of the electrons alone, at long wavelengths; in size", "electronic permittivity: HSE06, on the structure from r²SCAN+rVV10", "refractive index: HSE06, on the structure from r²SCAN+rVV10, of the electrons alone, at long wavelengths"], "in_general": "Perturbation theory gives the electronic permittivity and, except in most magnets, the Born charges. Where it can't take the ground state's functional, another stands in. Harmonic vibrations give the ions' part. Against measurements, r²SCAN's electronic permittivity was typically 5% off (HSE06's 2%), at worst 31% high or 66% low, and the top frequency 3%. Across 120 crystals, r²SCAN's static permittivity was typically 4% off below 20, and 21% above. Our DFT code gives the electrons' response and force constants. A repeat uses VASP. Our own scripts take slopes where runs give only forces or Berry phases, impose symmetry and sum rules, find the modes, and apply Gonze and Lee's formulas."}, "notes": ["Our DFT code calculated the vibrations at Γ and the Born charges in r²SCAN+rVV10, from the forces and the Berry phases with atoms moved, for the relaxed crystal, in its magnetic order. Perturbation theory here doesn't take that functional with spin, so the electronic permittivity is HSE06's, on the same structure. In our tests HSE06's electronic permittivity was 5% below the measured one in MnO, and 7 to 25% below PBEsol+U's in four oxides."], "structure": {"cell": {"a": 14.064, "b": 5.7, "c": 5.019}, "sites": [["Co", "4c", 0, 0.1565, 0.25], ["Nb", "8d", 0.1592, 0.3176, 0.7439], ["O", "8d", 0.0782, 0.1171, 0.909], ["O", "8d", 0.0943, 0.3934, 0.4193], ["O", "8d", 0.2444, 0.3781, 0.0727]], "relaxed_in": "r²SCAN+rVV10", "starting_structure": "a measured one from the Crystallography Open Database"}, "values": {"electronic_permittivity": "5.06 (in HSE06, on the structure from r²SCAN+rVV10)", "static_permittivity": 23.7, "refractive_index": "2.25 (in HSE06, on the structure from r²SCAN+rVV10)", "birefringence": "0.12 (in HSE06, on the structure from r²SCAN+rVV10)", "lowest_optical_vibration_at_Γ_in_cm⁻¹": "76 (in r²SCAN+rVV10)", "highest_vibration_at_Γ_without_the_longitudinal_shift_in_cm⁻¹": "855 (in r²SCAN+rVV10)", "highest_vibration_at_Γ_with_the_longitudinal_shift_in_cm⁻¹": 870}, "notes_on_the_results": {"notes": ["Electronic permittivity ε∞, with the ions held: 4.99 along a, 4.83 along b and 5.37 along c, with a mean of 5.06. Well below the gap and above the vibrations, the mean gives a refractive index of 2.250, and the birefringence is 0.120.", "Born charges in e, as means over directions: Co +2.54 (principal values +2.28, +2.31 and +3.04), Nb +6.40 (principal values +5.48, +6.29 and +7.41), O1 −2.24 (principal values −4.16, −1.42 and −1.12), O2 −2.59 (principal values −4.22, −2.46 and −1.10), O3 −2.84 (principal values −4.92, −2.55 and −1.04).", "Static permittivity, with the ions free and the cell held: 18.0 along a, 20.1 along b and 33.0 along c, with a mean of 23.7. Of the 18.6 that the ions add to the mean, 3.40 comes from the vibration at 241 cm⁻¹ (kinetic energy 53% O, 34% Nb and 12% Co), 2.32 from that at 258 cm⁻¹ (54% O, 35% Nb and 11% Co) and 2.28 from that at 220 cm⁻¹ (64% O and 33% Nb). The lowest vibration that adds 0.1 or more is at 129 cm⁻¹ (80% Nb and 16% Co), and adds 0.75. The polar vibrations' mean frequency, weighted by what each adds and taken over inverse squares, is 235 cm⁻¹.", "Optical vibrations at Γ, without the longitudinal shift, run from 76 to 855 cm⁻¹, and number 105. The lowest one's kinetic energy is 77% Nb and 23% O, and the highest one's 86% O and 14% Nb. With the field that a long polar wave brings, the highest frequency in any direction is 870 cm⁻¹.", "For comparison, the crystal was relaxed again and calculated wholly in PBEsol, with a U of 3.32 eV on Co, without dispersion forces. Its volume there is 0.6% larger. That gives a mean electronic permittivity of 6.04 and a static one of 25.5, with the lowest vibration at 73 cm⁻¹."]}, "run_times": {"this_calculation": ["Our DFT code, r²SCAN+rVV10 finite-difference Γ-point phonons with their ground state (36 atoms, 60 k-points, spin-polarised): 2.0 h on 16 vCPUs (Intel Xeon).", "Our DFT code, r²SCAN+rVV10 single point with Berry-phase polarisation, 28 runs (36 atoms, 168 k-points, spin-polarised): 3.3 to 49 min each on 16 vCPUs, summing to 11 h.", "Our DFT code, HSE06 single point (36 atoms, 24 k-points, spin-polarised): 85 s on 16 vCPUs (AMD EPYC).", "Our DFT code, HSE06 DFPT permittivity and Born charges with their ground state (36 atoms, 24 k-points, spin-polarised): 81 min on 32 vCPUs (Intel Xeon).", "Our DFT code, PBEsol+U single point, 2 runs (36 atoms, 24 k-points, spin-polarised): 22 to 37 s each on 4 vCPUs (AMD EPYC).", "Our DFT code, PBEsol+U single point (36 atoms, 100 k-points, spin-polarised): 31 s on 16 vCPUs (Intel Xeon).", "Our DFT code, PBEsol+U search for the lowest filling of the orbitals (36 atoms, 9 k-points, spin-polarised, light settings): 3.5 min on 4 vCPUs (AMD EPYC).", "Our DFT code, PBEsol+U relaxation (36 atoms, 24 k-points, spin-polarised, 6 steps): 23 s on 16 vCPUs (AMD EPYC).", "Our DFT code, PBEsol+U single point with band energies, 3 runs (36 atoms, 100 k-points, spin-polarised): from 22 s (bands at 19 k-points) to 52 s (bands at 49 k-points) on 16 vCPUs (AMD EPYC), summing to 96 s.", "Our DFT code, PBEsol+U DFPT Γ-point phonons, permittivity and Born charges with their ground state (36 atoms, 40 k-points, 160-point k-mesh for the field's response in a reduced basis, spin-polarised): 43 min on 16 vCPUs (AMD EPYC).", "Together these used 262 vCPU-hours."]}}